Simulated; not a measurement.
{"formula": "Ca3ZrTa3N8", "space_group": "R-3m", "property": "orbital make-up of the electronic states", "method": {"name": "r²SCAN, with Löwdin's projections of the states", "program": "our DFT code", "known_error": "In our tests on 61 crystals, our DFT code and VASP agreed within 0.05 eV on a centre and 1 point on a share nine times in ten, but another choice of orbitals often changes a share by 10 to 60% of itself, and typically moves a centre by 0.1 eV, or by 0.3 for an early metal's d and 0.7 for a metal's p."}, "notes": ["Our DFT code projects the states on free atoms' orbitals, made orthogonal by Löwdin's method, and our own script averages over energy, so counts and shares are approximate.", "A shell's centre is the mean energy of the middle 80% of its filled states, over all its element's atoms, and its marks are the means around their 10% and 90% points. Its count includes its share of the bonds, so a formally empty shell has one too.", "What a shell has below the lowest energy that is counted, as in the 2s bands of N, O and F, is left out, so its count can be short.", "Energies are from the Fermi level, and states are counted down to −12 eV. A shell may have gaps between its marks, so its centre is a mean and needn't be a level. Weight in a distant band can pull a mark far out, and the centre too.", "Densities of states are of both spins, and are converged to about 5%, except beside narrow peaks and in dips. Those at the Fermi level are averaged over about 0.1 eV, so beside a steep edge they take in its tail.", "The rest of the states lies in shells that aren't named, such as most elements' outer s, or in no orbital, as between the atoms. Most metals' empty p shells aren't projected on, so their neighbours' counts and shares take in part of that weight.", "The empty d shell of Ca is projected on for the shares, and not for the counts.", "The d shell of Ca is wide enough to take in part of the neighbours' states, so its weight at the Fermi level can be too high.", "These states are calculated without spin–orbit coupling, which would split Ta 5d."], "values": {"filled_shells": {"Zr 4d": {"electrons_per_atom": 2.1, "centre_eV": -4.54, "lower_mark_eV": -6.3, "upper_mark_eV": -2.7}, "Ta 5d": {"electrons_per_atom": 2.7, "centre_eV": -4.95, "lower_mark_eV": -6.4, "upper_mark_eV": -2.2}, "N 2p": {"electrons_per_atom": 4.3, "centre_eV": -4.11, "lower_mark_eV": -6.0, "upper_mark_eV": -2.2}}, "states_at_the_fermi_level_per_eV_per_atom": 0.15, "mean_states_per_eV_per_atom_in_ranges_from_the_fermi_level": {"−1.5 to 0 eV": 0.049, "−0.3 to 0 eV": 0.13, "0 to 0.3 eV": 0.17, "0 to 1.5 eV": 0.3}, "shares_at_the_fermi_level_percent": {"Ta 5d": 48, "Ca 3d": 22, "N 2p": 20, "Zr 4d": 4, "the rest": 5}, "states_at_the_fermi_level_per_eV_per_atom_of_its_element": {"Ca 3d": 0.16, "Zr 4d": 0.093, "Ta 5d": 0.36, "N 2p": 0.057}}, "structure": {"cell": {"a": 6.319, "c": 16.807}, "sites": [["Ca", "9d", 0.5, 0, 0.5], ["Zr", "3a", 0, 0, 0], ["Ta", "9e", 0.5, 0, 0], ["N", "6c", 0, 0, 0.2623], ["N", "18h", 0.1621, 0.8379, 0.6001]], "relaxed_in": "r²SCAN", "starting_structure": "a calculated one from the Alexandria database"}, "ground_state": {"method": "r²SCAN", "program": "our DFT code", "energy_above_hull_meV_per_atom": 64, "magnetic_order": "none"}, "notes_on_the_results": {"notes": ["Within 1.5 eV of the Fermi level the density of states, per eV and atom and averaged over about 0.1 eV, is highest (0.56) at +1.40 eV. Unaveraged, it is under 0.002, as in a gap or a very light band, from about −1.39 to −1.09 eV."]}, "run_times": {"this_property": ["Our DFT code, r²SCAN single point with density of states, 2 runs (15 atoms, 7×7×7 k-mesh, 13×13×13 k-mesh for the density of states): 24 to 27 s each on 16 vCPUs (AMD EPYC).", "Of these, the runs added for the analysis of the shells (methods run: r²SCAN) used 7.2 vCPU-minutes.", "Of these, the runs added for the analysis of the Fermi level (methods run: r²SCAN) used 6.4 vCPU-minutes.", "A calculation may also rest on runs that weren't added for it."]}}